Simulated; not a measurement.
{"formula": "K2F3", "space_group": "Imma", "property": "Bader charges", "method": {"name": "r²SCAN, with Bader's analysis of the density", "program": "our DFT code", "known_error": "In our tests on over 100 crystals, our DFT code's and VASP's mean charges of an element differed by 0.01 e in the median, and by about 0.3 e at most, in perchlorates, where our DFT code's match a calculation with all the electrons."}, "notes": ["Sites are numbered by element in the order of the structure's list, and are given only where an element's atoms differ by 0.05 e or more.", "A Bader charge is not an oxidation state: in a salt it's usually smaller, and in an alloy it also counts how the atoms share the space.", "Our own script averages the atoms' charges, and gives any maximum of the density on a bond between two like atoms of a non-metal or metalloid to those atoms.", "The remaining notes are on the crystal's structure and ground state.", "Where the moments lie on non-metals, the gap in r²SCAN can be far narrower than a hybrid functional's.", "r²SCAN can choose the wrong magnetic order, or give one to a crystal that really has none."], "caution": "The crystal's structure or ground state is in some doubt; see the notes after the results.", "structure": {"cell": {"a": 5.209, "b": 10.115, "c": 7.341}, "sites": [["K", "4a", 0, 0, 0], ["K", "4e", 0, 0.25, 0.4317], ["F", "4e", 0, 0.25, 0.0781], ["F", "8h", 0, 0.0218, 0.6293]], "relaxed_in": "r²SCAN", "starting_structure": "a calculated one from the Alexandria database"}, "values": {"mean_charges_e": {"K": 0.89, "F": -0.59}, "charges_of_unlike_sites_e": {"F1": -0.87, "F2": -0.46}, "mean_basin_volumes_Å3": {"K": 19.2, "F": 17.2}}, "ground_state": {"method": "r²SCAN", "program": "our DFT code", "energy_above_hull_meV_per_atom": 21, "magnetic_order": "ferromagnetic", "kind_of_order_is_decided_in_this_method": false}, "notes_on_the_results": {"notes": ["The basins leave out 7% of the cell, where the density is under 0.001 electrons per bohr³.", "The remaining notes are on the crystal's structure and ground state.", "The magnetic order is undecided, since the lowest states are too close to rank with confidence."]}, "run_times": {"this_property": ["Our DFT code, r²SCAN single point with Bader charges (10 atoms, 192 k-points, spin-polarised): 32 s on 4 vCPUs (AMD EPYC)."]}}